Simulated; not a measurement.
{"material": "amorphous Al₀.₆Ta₀.₄O₁.₉ on monolayer WSe₂", "family": "amorphous insulators on monolayer channels", "design": {"channel": "WSe2", "host": "Al", "guest": "Ta", "share": 0.4, "nitrogen": 0}, "what": "one periodic stack of amorphous Al₀.₆Ta₀.₄O₁.₉ and monolayer WSe₂, with two interfaces", "formula": "Al26Ta18W12H8O88Se24", "method": "A stack is periodic, with one perfect trigonal prismatic sheet of 12 formula units between the two faces of a film of the insulator. The film was melted and quenched alone by the learned potential PET-MAD, with every mass set to 25 u, and four hydrogens on each face, which extra anions balance (two H₂O in an oxide). Restraints kept it within 21 Å, the anions apart, and each hydrogen on an anion near its face. That potential, with D3's dispersion, laid the sheet on the film and set the stack's height. Then r²SCAN+rVV10 relaxed its atoms for up to about eight steps at Γ, and r²SCAN at one other k-point lined up the sheet and the film's middle by the potentials at their atoms. The insulator's edges are medians over 6 cells of the glass alone, which PET-MAD quenched and r²SCAN relaxed. They are from PBE0 with 1/ε∞ of exact exchange, in one snapshot of PET-MAD's zero-point and 300 K vibrations. The sheet is cut from the 2H crystal, as r²SCAN+rVV10 relaxes that. Its edges are the free sheet's in HSE06, each moved as spin–orbit coupling moves r²SCAN's. The code is our DFT code, but for the crystal, the spin–orbit shifts and the glass's ε∞, which are VASP's.", "check_against_measurements": {"summary": "This method failed its check, against 20 barriers for holes by photoemission on MoS₂ and WS₂ of one or more layers. A change of insulator was 1.31 eV off (root mean square), where 0.5 was allowed and predicting no change gives 1.28. The values were 1.0 eV off, and the worst, one each of TiO₂ and ZnO, 2.5 eV. Three changes of channel on silica were 0.95 eV off, against 0.57. Six conduction edges by internal photoemission were from 0.4 eV too low to 1.4 eV too high. These figures are from before hydrogen was tethered to the anions in the melt. The channel's gap, which the barrier for electrons subtracts, is unchecked, as are the density, the permittivity and the bonds.", "properties": {}}, "caveats": ["The barriers rest on the dipoles of the film's faces, which the potential and the assumed amount of hydrogen set, and the standard errors leave that out. The potential feels no long-range field, and nothing keeps a film unpolarised. So a stack's barriers are for the film's middle, between faces whose own can differ by 2 eV. An insulator that is grown on a sheet may meet it quite differently, and its screening of the sheet's gap isn't included.", "A stack has a gap if r²SCAN gives it over 0.3 eV at its one k-point. The others are averaged in, and the mean is unsound if they are the majority.", "By our own rule, a cell is partly crystallised if its cations' strongest Bragg peak is over half a perfect crystal's. Glassy ones have 0.15 to 0.4 of it, and some lie between.", "The hybrid's gaps of these glasses can miss those of real films by about 2 eV either way. Silica's is 9.9 eV against a measured 8.9 (Afanas'ev and Stesmans, 2000).", "The quick quench leaves defects in some films, such as molecules of water, or silicon with under four anions."], "this_stack": {"electron_barrier_ev": 0.166, "hole_barrier_ev": 4.559, "r2scan_gap_at_one_k_point_ev": 1.386}, "mean_of_all_stacks": {"electron_barrier_ev": 0.874, "hole_barrier_ev": 3.851, "percent_with_a_gap": 100.0}, "partly_crystallised": false, "strongest_bragg_peak_of_the_cations": 0.238, "closest_pair_across_without_hydrogen": {"atoms": "Se–O", "angstrom": 2.91}, "hydrogens_on_no_anion": 0, "oxygens_with_two_or_more_hydrogens": 1, "quench_ps": 13.8, "structure_from_learned_potential": {"lattice_angstrom": [[11.424, 0.0, 0.0], [-5.712, 9.894, 0.0], [0.0, 0.0, 26.988]], "sites_fractional": [["W", 0.1575, 0.6507, 0.0651], ["Se", 0.8257, 0.3194, 0.0024], ["Se", 0.8254, 0.3188, 0.126], ["W", 0.3252, 0.9853, 0.0648], ["Se", 0.9925, 0.6524, 0.003], ["Se", 0.9912, 0.6521, 0.1265], ["W", 0.1588, 0.1518, 0.0644], ["Se", 0.8259, 0.8193, 0.0028], ["Se", 0.8238, 0.8189, 0.1255], ["W", 0.3246, 0.4843, 0.0639], ["Se", 0.9926, 0.1526, 0.0025], ["Se", 0.9914, 0.1523, 0.1256], ["W", 0.4915, 0.8177, 0.0644], ["Se", 0.1588, 0.4861, 0.0025], ["Se", 0.1589, 0.4847, 0.1262], ["W", 0.492, 0.3186, 0.0648], ["Se", 0.1596, 0.9851, 0.0029], ["Se", 0.1586, 0.9855, 0.1263], ["W", 0.6581, 0.6517, 0.0639], ["Se", 0.3257, 0.3176, 0.003], ["Se", 0.3251, 0.3189, 0.1261], ["W", 0.8254, 0.9861, 0.064], ["Se", 0.4914, 0.6517, 0.0024], ["Se", 0.4912, 0.6506, 0.1251], ["W", 0.6589, 0.1534, 0.0641], ["Se", 0.3237, 0.8169, 0.0039], ["Se", 0.3261, 0.8185, 0.1264], ["W", 0.8255, 0.4855, 0.0645], ["Se", 0.4912, 0.1522, 0.0033], ["Se", 0.4925, 0.1519, 0.1263], ["W", 0.9921, 0.819, 0.0646], ["Se", 0.6584, 0.4848, 0.0027], ["Se", 0.6588, 0.4862, 0.126], ["W", 0.9923, 0.3196, 0.0642], ["Se", 0.6575, 0.9852, 0.0027], ["Se", 0.6586, 0.9862, 0.1251], ["Ta", 0.668, 0.4726, 0.7062], ["O", 0.7633, 0.7325, 0.8018], ["O", 0.7249, 0.3483, 0.7116], ["Al", 0.8312, 0.9976, 0.2994], ["O", 0.1537, 0.3983, 0.6408], ["Ta", 0.346, 0.2024, 0.54], ["O", 0.0363, 0.8773, 0.4169], ["O", 0.6648, 0.8572, 0.3159], ["O", 0.6558, 0.8928, 0.7793], ["O", 0.9827, 0.967, 0.7868], ["Ta", 0.6886, 0.4831, 0.5049], ["O", 0.7855, 0.1924, 0.4501], ["O", 0.6011, 0.7948, 0.4598], ["Al", 0.1476, 0.8652, 0.4548], ["Al", 0.9117, 0.7766, 0.5338], ["O", 0.811, 0.9529, 0.7112], ["O", 0.0858, 0.8423, 0.5159], ["O", 0.524, 0.5224, 0.4681], ["O", 0.9878, 0.2102, 0.8267], ["Ta", 0.11, 0.3611, 0.7781], ["O", 0.5445, 0.4376, 0.7571], ["Al", 0.4866, 0.9983, 0.5465], ["O", 0.9837, 0.2808, 0.5238], ["Al", 0.3395, 0.8287, 0.7024], ["O", 0.8498, 0.9857, 0.2365], ["Ta", 0.1694, 0.9749, 0.6602], ["Ta", 0.2388, 0.2803, 0.6384], ["Al", 0.9022, 0.3394, 0.4829], ["Al", 0.7782, 0.18, 0.6102], ["O", 0.3107, 0.4443, 0.9], ["Al", 0.1803, 0.6077, 0.4861], ["Al", 0.8606, 0.7236, 0.4146], ["O", 0.4397, 0.3455, 0.3797], ["O", 0.3887, 0.9797, 0.9146], ["Al", 0.9199, 0.0986, 0.6747], ["O", 0.8144, 0.6392, 0.7167], ["Al", 0.004, 0.5306, 0.3916], ["Al", 0.326, 0.7007, 0.3548], ["O", 0.8182, 0.6796, 0.4812], ["O", 0.3449, 0.3643, 0.6904], ["O", 0.1162, 0.6323, 0.5444], ["O", 0.9679, 0.0002, 0.3327], ["O", 0.5359, 0.6626, 0.7135], ["Ta", 0.9763, 0.1122, 0.5284], ["O", 0.8773, 0.8971, 0.5577], ["Al", 0.1345, 0.6586, 0.7967], ["O", 0.604, 0.4827, 0.6447], ["O", 0.1522, 0.1607, 0.5559], ["O", 0.6232, 0.8485, 0.6357], ["Ta", 0.3198, 0.1678, 0.3973], ["Al", 0.681, 0.9988, 0.4669], ["O", 0.0818, 0.1092, 0.6612], ["Al", 0.5949, 0.0098, 0.7688], ["Al", 0.5664, 0.4784, 0.4107], ["Al", 0.3906, 0.9142, 0.4367], ["Al", 0.6285, 0.8419, 0.7024], ["O", 0.8796, 0.3678, 0.373], ["O", 0.4874, 0.017, 0.8107], ["O", 0.3263, 0.2182, 0.4743], ["O", 0.6227, 0.5912, 0.5488], ["O", 0.2699, 0.3665, 0.797], ["O", 0.3664, 0.8386, 0.5727], ["O", 0.0306, 0.8734, 0.7061], ["O", 0.4257, 0.5995, 0.5874], ["O", 0.2548, 0.5039, 0.7323], ["Al", 0.5156, 0.5153, 0.5994], ["O", 0.5033, 0.9802, 0.281], ["Al", 0.5329, 0.8504, 0.2717], ["O", 0.8273, 0.868, 0.4047], ["O", 0.2472, 0.759, 0.8415], ["Ta", 0.5033, 0.6512, 0.5087], ["O", 0.514, 0.9132, 0.7152], ["Ta", 0.6368, 0.791, 0.386], ["O", 0.577, 0.8095, 0.2165], ["O", 0.6788, 0.6381, 0.3862], ["Al", 0.7334, 0.9194, 0.5778], ["Al", 0.211, 0.837, 0.5578], ["Ta", 0.8633, 0.035, 0.7853], ["O", 0.0387, 0.582, 0.6426], ["O", 0.156, 0.1517, 0.3887], ["O", 0.3261, 0.5983, 0.4932], ["O", 0.7755, 0.0234, 0.5201], ["O", 0.587, 0.1577, 0.3652], ["O", 0.3325, 0.0786, 0.3411], ["O", 0.8162, 0.1794, 0.6732], ["O", 0.4517, 0.6693, 0.3785], ["O", 0.8471, 0.3527, 0.6012], ["O", 0.488, 0.6249, 0.8112], ["O", 0.3258, 0.707, 0.6564], ["O", 0.6635, 0.4182, 0.4418], ["Ta", 0.7585, 0.1863, 0.3759], ["Ta", 0.4116, 0.8961, 0.8642], ["O", 0.1617, 0.6008, 0.366], ["O", 0.003, 0.4167, 0.7238], ["O", 0.5299, 0.8263, 0.8784], ["O", 0.5427, 0.3232, 0.5366], ["O", 0.1272, 0.8537, 0.6098], ["Ta", 0.9472, 0.5291, 0.5805], ["O", 0.6232, 0.0868, 0.5834], ["O", 0.8031, 0.9629, 0.8512], ["Al", 0.4541, 0.7602, 0.6046], ["O", 0.7585, 0.1521, 0.7691], ["O", 0.8698, 0.0847, 0.6047], ["O", 0.6776, 0.9827, 0.4009], ["O", 0.8244, 0.1356, 0.322], ["O", 0.8343, 0.4349, 0.5143], ["O", 0.0083, 0.7053, 0.7962], ["Ta", 0.4275, 0.5158, 0.7555], ["O", 0.8611, 0.6287, 0.573], ["O", 0.0395, 0.4827, 0.454], ["O", 0.2999, 0.1442, 0.6275], ["O", 0.2387, 0.7736, 0.462], ["O", 0.9291, 0.6254, 0.3988], ["Al", 0.8301, 0.2807, 0.7227], ["O", 0.9971, 0.1915, 0.7384], ["O", 0.302, 0.9561, 0.6918], ["O", 0.2014, 0.6965, 0.7349], ["O", 0.6672, 0.6846, 0.899], ["Al", 0.4499, 0.0241, 0.3327], ["O", 0.5712, 0.8167, 0.5489], ["O", 0.5195, 0.9828, 0.4818], ["Ta", 0.1556, 0.5403, 0.6792], ["O", 0.9949, 0.075, 0.4644], ["O", 0.3691, 0.36, 0.5835], ["O", 0.0941, 0.4916, 0.8132], ["Ta", 0.6504, 0.7793, 0.844], ["O", 0.3453, 0.031, 0.5427], ["O", 0.3952, 0.8757, 0.3739], ["O", 0.3063, 0.0078, 0.4366], ["Ta", 0.9243, 0.7839, 0.7644], ["Al", 0.997, 0.0055, 0.4034], ["O", 0.371, 0.7071, 0.2897], ["H", 0.3471, 0.6207, 0.2754], ["H", 0.0557, 0.0593, 0.3186], ["H", 0.6742, 0.8538, 0.2128], ["H", 0.9305, 0.9986, 0.2207], ["H", 0.3849, 0.5356, 0.8997], ["H", 0.3054, 0.4144, 0.8662], ["H", 0.9758, 0.2135, 0.8619], ["H", 0.7141, 0.6346, 0.8987]]}, "structure_after_r2scan": {"lattice_angstrom": [[11.424, 0.0, 0.0], [-5.712, 9.894, 0.0], [0.0, 0.0, 26.988]], "sites_fractional": [["W", 0.1515, 0.6529, 0.0636], ["Se", 0.8184, 0.3206, 0.0008], ["Se", 0.8182, 0.3202, 0.1247], ["W", 0.319, 0.9869, 0.0631], ["Se", 0.9859, 0.6541, 0.0014], ["Se", 0.9847, 0.6536, 0.1251], ["W", 0.1524, 0.1531, 0.0628], ["Se", 0.8197, 0.8211, 0.0011], ["Se", 0.8175, 0.8202, 0.1247], ["W", 0.3174, 0.4855, 0.0622], ["Se", 0.9854, 0.1537, 0.001], ["Se", 0.9849, 0.1535, 0.1241], ["W", 0.4849, 0.8198, 0.0629], ["Se", 0.151, 0.4874, 0.0008], ["Se", 0.1519, 0.4859, 0.1249], ["W", 0.4849, 0.3203, 0.0632], ["Se", 0.1526, 0.9864, 0.001], ["Se", 0.1522, 0.9869, 0.125], ["W", 0.6515, 0.6537, 0.0625], ["Se", 0.3187, 0.3192, 0.0007], ["Se", 0.3181, 0.3202, 0.1248], ["W", 0.8175, 0.9868, 0.0626], ["Se", 0.4843, 0.6535, 0.0007], ["Se", 0.4833, 0.6512, 0.1239], ["W", 0.6516, 0.1541, 0.0627], ["Se", 0.317, 0.8185, 0.0018], ["Se", 0.3193, 0.8201, 0.1253], ["W", 0.8189, 0.4872, 0.063], ["Se", 0.4848, 0.1543, 0.0014], ["Se", 0.4856, 0.1539, 0.1251], ["W", 0.9855, 0.8207, 0.0632], ["Se", 0.6518, 0.4866, 0.001], ["Se", 0.6521, 0.4878, 0.1246], ["W", 0.9849, 0.3207, 0.0627], ["Se", 0.6509, 0.9869, 0.0007], ["Se", 0.6514, 0.9877, 0.1244], ["Ta", 0.6737, 0.4686, 0.7044], ["O", 0.7675, 0.7351, 0.7976], ["O", 0.7333, 0.3478, 0.7133], ["Al", 0.828, 0.0166, 0.3014], ["O", 0.1543, 0.399, 0.6395], ["Ta", 0.3488, 0.1986, 0.5396], ["O", 0.0341, 0.8903, 0.4177], ["O", 0.6688, 0.8657, 0.3177], ["O", 0.6599, 0.8905, 0.7785], ["O", 0.9907, 0.9671, 0.7839], ["Ta", 0.6907, 0.4833, 0.5046], ["O", 0.7855, 0.1945, 0.4535], ["O", 0.5945, 0.7929, 0.4598], ["Al", 0.1252, 0.8258, 0.4465], ["Al", 0.9199, 0.7785, 0.535], ["O", 0.8164, 0.9516, 0.7105], ["O", 0.0858, 0.8306, 0.512], ["O", 0.5338, 0.5235, 0.4676], ["O", 0.9927, 0.2065, 0.8265], ["Ta", 0.1168, 0.359, 0.779], ["O", 0.5486, 0.4355, 0.7542], ["Al", 0.4889, 0.9971, 0.547], ["O", 0.9775, 0.2802, 0.5301], ["Al", 0.3449, 0.8289, 0.7022], ["O", 0.8473, 0.0079, 0.2393], ["Ta", 0.173, 0.9728, 0.6571], ["Ta", 0.2389, 0.2818, 0.635], ["Al", 0.9026, 0.3389, 0.4868], ["Al", 0.7816, 0.1814, 0.6105], ["O", 0.2729, 0.4277, 0.8958], ["Al", 0.1856, 0.5984, 0.4904], ["Al", 0.8667, 0.7356, 0.4191], ["O", 0.447, 0.337, 0.3823], ["O", 0.4, 0.9909, 0.9116], ["Al", 0.9248, 0.0991, 0.6747], ["O", 0.8158, 0.639, 0.7131], ["Al", 0.0154, 0.5331, 0.3985], ["Al", 0.3315, 0.6918, 0.3565], ["O", 0.8177, 0.6827, 0.4834], ["O", 0.349, 0.3665, 0.6859], ["O", 0.1173, 0.623, 0.5471], ["O", 0.9585, 0.0108, 0.336], ["O", 0.5396, 0.6604, 0.7117], ["Ta", 0.9771, 0.1142, 0.5287], ["O", 0.8853, 0.9004, 0.5578], ["Al", 0.1379, 0.6584, 0.7972], ["O", 0.6078, 0.4704, 0.6422], ["O", 0.1548, 0.1638, 0.5542], ["O", 0.6278, 0.8491, 0.6355], ["Ta", 0.3193, 0.1574, 0.3972], ["Al", 0.6787, 0.9942, 0.4677], ["O", 0.0857, 0.1109, 0.6592], ["Al", 0.5993, 0.008, 0.7684], ["Al", 0.5736, 0.4804, 0.4091], ["Al", 0.3873, 0.9071, 0.4386], ["Al", 0.6334, 0.84, 0.7026], ["O", 0.8682, 0.3847, 0.3799], ["O", 0.4848, 0.0119, 0.8073], ["O", 0.3266, 0.2069, 0.4738], ["O", 0.6237, 0.5874, 0.5494], ["O", 0.276, 0.3582, 0.7928], ["O", 0.3693, 0.835, 0.5717], ["O", 0.0321, 0.8723, 0.7019], ["O", 0.4311, 0.598, 0.5897], ["O", 0.259, 0.5014, 0.7313], ["Al", 0.518, 0.5109, 0.6006], ["O", 0.5133, 0.9837, 0.2838], ["Al", 0.5358, 0.8505, 0.2718], ["O", 0.8247, 0.8745, 0.4112], ["O", 0.2448, 0.7594, 0.843], ["Ta", 0.5077, 0.6481, 0.5096], ["O", 0.5199, 0.9127, 0.7142], ["Ta", 0.6419, 0.7967, 0.3862], ["O", 0.5751, 0.799, 0.2186], ["O", 0.695, 0.6436, 0.3863], ["Al", 0.7373, 0.9184, 0.5782], ["Al", 0.2145, 0.8347, 0.5535], ["Ta", 0.8686, 0.0314, 0.7849], ["O", 0.0395, 0.5834, 0.6457], ["O", 0.1622, 0.1548, 0.3878], ["O", 0.3272, 0.5824, 0.4965], ["O", 0.7766, 0.0186, 0.5197], ["O", 0.5761, 0.1516, 0.3719], ["O", 0.3291, 0.0686, 0.34], ["O", 0.8218, 0.1802, 0.6732], ["O", 0.4596, 0.6608, 0.3787], ["O", 0.8432, 0.3546, 0.6036], ["O", 0.4911, 0.6211, 0.8098], ["O", 0.3287, 0.7059, 0.6562], ["O", 0.6773, 0.4273, 0.4404], ["Ta", 0.7538, 0.1979, 0.3811], ["Ta", 0.413, 0.8977, 0.8629], ["O", 0.1658, 0.5927, 0.3682], ["O", 0.0093, 0.4156, 0.7245], ["O", 0.534, 0.8287, 0.8741], ["O", 0.5445, 0.3199, 0.5346], ["O", 0.1313, 0.8527, 0.6061], ["Ta", 0.949, 0.5309, 0.5835], ["O", 0.6264, 0.0861, 0.5836], ["O", 0.8101, 0.9574, 0.85], ["Al", 0.4577, 0.7588, 0.6051], ["O", 0.7637, 0.1487, 0.7694], ["O", 0.8716, 0.0839, 0.6047], ["O", 0.6796, 0.9872, 0.4019], ["O", 0.8244, 0.1539, 0.3275], ["O", 0.8371, 0.4381, 0.5157], ["O", 0.0088, 0.7008, 0.7926], ["Ta", 0.432, 0.5131, 0.7542], ["O", 0.8662, 0.6333, 0.5753], ["O", 0.0461, 0.4733, 0.4574], ["O", 0.3, 0.1421, 0.6233], ["O", 0.2445, 0.7629, 0.4657], ["O", 0.9857, 0.6643, 0.4173], ["Al", 0.837, 0.2789, 0.7238], ["O", 0.001, 0.1916, 0.7375], ["O", 0.3054, 0.9539, 0.6887], ["O", 0.2094, 0.697, 0.7357], ["O", 0.6655, 0.6772, 0.8956], ["Al", 0.449, 0.0167, 0.3349], ["O", 0.5752, 0.813, 0.5491], ["O", 0.5198, 0.9829, 0.4825], ["Ta", 0.1594, 0.5406, 0.68], ["O", 0.9975, 0.095, 0.4632], ["O", 0.3718, 0.3599, 0.581], ["O", 0.1027, 0.4924, 0.8123], ["Ta", 0.6524, 0.7752, 0.8439], ["O", 0.3476, 0.0276, 0.5419], ["O", 0.3981, 0.8667, 0.3759], ["O", 0.2912, 0.9862, 0.4338], ["Ta", 0.9267, 0.7822, 0.7613], ["Al", 0.9973, 0.0177, 0.4044], ["O", 0.3745, 0.7074, 0.2914], ["H", 0.3404, 0.6272, 0.2715], ["H", 0.044, 0.0542, 0.3187], ["H", 0.6701, 0.8471, 0.2105], ["H", 0.894, 0.0827, 0.2168], ["H", 0.3273, 0.5215, 0.905], ["H", 0.3312, 0.4118, 0.8744], ["H", 0.9945, 0.206, 0.8623], ["H", 0.6815, 0.6217, 0.9182]]}, "definitions": "The barrier for holes is the channel's valence edge less the insulator's, and that for electrons is the insulator's conduction edge less the channel's. By our own rule, the glass's valence edge passes over one filled level for every 20 anions, which in oxides usually puts it 0.2 to 0.7 eV under the highest, and with nitrogen can put it further. Its conduction edge passes over up to as many empty levels that are spread over fewer than ten atoms.", "run_times": ["r²SCAN and HSE06 on the channel in our DFT code, 2 runs (3 to 12 atoms): 24 to 45 s each on 16 vCPUs (AMD EPYC, Intel Xeon).", "melt, quench and vibrations of the glass with PET-MAD, 6 runs (110 atoms): 2,132 to 2,252 s each on 4 vCPUs (AMD EPYC).", "r²SCAN relaxation of the glass in our DFT code, 6 runs (110 atoms): 205 to 323 s each on 16 vCPUs (AMD EPYC, Intel Xeon).", "levels of the glass in our DFT code, once with HSE06 and twice with dielectric-dependent PBE0, 6 runs (110 atoms): 183 to 778 s each on 16 vCPUs (AMD EPYC, Intel Xeon).", "melt and quench of the film with PET-MAD, 16 runs (140 atoms): 968 to 2,696 s each on 4 vCPUs (AMD EPYC, Intel Xeon).", "relaxation of the sheet on the film with PET-MAD and D3, 16 runs (176 atoms): 265 to 704 s each on 4 vCPUs (AMD EPYC, Intel Xeon).", "r²SCAN+rVV10 relaxation of the stack in our DFT code, 16 runs (176 atoms): 73 to 151 s each on 16 vCPUs (AMD EPYC, Intel Xeon)."]}